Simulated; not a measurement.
{"formula": "Sr2HfO4", "space_group": "I4/mmm", "property": "Bader charges", "method": {"name": "r²SCAN, with Bader's analysis of the density", "program": "our DFT code", "known_error": "In our tests on over 100 crystals, our DFT code's and VASP's mean charges of an element differed by 0.01 e in the median, and by about 0.3 e at most, in perchlorates, where our DFT code's match a calculation with all the electrons."}, "notes": ["A Bader charge is not an oxidation state: in a salt it's usually smaller, and in an alloy it also counts how the atoms share the space.", "Our own script averages the atoms' charges, and gives any maximum of the density on a bond between two like atoms of a non-metal or metalloid to those atoms.", "The values leave out spin–orbit coupling.", "The remaining notes are on the crystal's structure and ground state.", "The gap in r²SCAN is typically 20 to 30% too narrow, by our tests."], "caution": "The crystal's structure or ground state is in some doubt; see the notes after the results.", "values": {"mean_charges_e": {"Sr": 1.6, "Hf": 2.65, "O": -1.46}, "mean_basin_volumes_Å3": {"Sr": 17.5, "Hf": 9.5, "O": 15.5}}, "structure": {"cell": {"a": 4.09, "c": 12.745}, "sites": [["Sr", "4e", 0, 0, 0.3526], ["Hf", "2a", 0, 0, 0], ["O", "4c", 0, 0.5, 0], ["O", "4e", 0, 0, 0.1643]], "relaxed_in": "r²SCAN", "starting_structure": "a calculated one from the Materials Project"}, "ground_state": {"method": "r²SCAN", "program": "our DFT code", "energy_above_hull_meV_per_atom": 25, "magnetic_order": "none"}, "notes_on_the_results": {"notes": ["The remaining notes are on the crystal's structure and ground state.", "Another structure of this formula, one from the Materials Project in space group P4_2/ncm, lies 13 meV per atom below the crystal."]}, "run_times": {"this_property": ["Our DFT code, r²SCAN single point with Bader charges (7 atoms, 400 k-points): 9 s on 4 vCPUs (AMD EPYC)."]}}